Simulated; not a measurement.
{"formula": "Nb6NiCu", "space_group": "I4/mmm", "property": "plasma frequency and Fermi velocity", "method": {"name": "r²SCAN", "program": "The DFT code and BoltzTraP2 26.3.1", "known_error": "In our tests on 28 metals, its plasma frequencies missed the measured ones by 13% in the median and were mostly too high, most of all in the magnets Fe and FeSn, at 1.7 and 2.6 times the measured."}, "notes": ["BoltzTraP2 interpolated the bands from 9570 irreducible k-points. The sums over the Fermi surface are at 300 K, without spin–orbit coupling. The plasma frequency is Drude's, unscreened. All electrons are taken to have one mean free path λ, which isn't calculated. Correlations that make electrons heavier are left out.", "These are the figures of the magnetic order that is given, and can change much with that order."], "caution": "The crystal's structure or ground state is in some doubt; see the notes after the results.", "structure": {"cell": {"a": 4.665, "c": 12.006}, "sites": [["Nb", "4e", 0, 0, 0.251], ["Nb", "8g", 0, 0.5, 0.1204], ["Ni", "2a", 0, 0, 0], ["Cu", "2b", 0, 0, 0.5]], "relaxed_in": "r²SCAN", "starting_structure": "a calculated one from the Alexandria database"}, "values": {"plasma_frequency_eV": 4.35, "rms_fermi_velocity_1e5_m_per_s": 3.45, "resistivity_times_mean_free_path_1e-16_ohm_m2": 10.3, "lowest_plasma_frequency_eV": 3.56, "highest_plasma_frequency_eV": 4.69, "resistivity_times_mean_free_path_along_best_axis_1e-16_ohm_m2": 8.88, "resistivity_times_mean_free_path_along_worst_axis_1e-16_ohm_m2": 15.3}, "ground_state": {"method": "r²SCAN", "program": "dft", "energy_above_hull_meV_per_atom": 95, "magnetic_order": "antiferromagnetic", "kind_of_order_is_decided_in_this_method": false}, "notes_on_the_results": {"notes": ["The plasma frequency is 4.69 eV in the ab plane and 3.56 along c, with a root mean square of 4.35. On their own k-mesh, these sums have 1.00 states per eV and atom at the Fermi level.", "The resistivity times λ is 8.88 × 10⁻¹⁶ Ω m² in the ab plane and 15.3 along c, with a harmonic mean of 10.3.", "The remaining notes are on the crystal's structure and ground state.", "The magnetic order is undecided, since the lowest states are too close to rank with confidence. Only some starts reach its moments, and DFT often gives such a metal moments that the real one lacks, so this one's may not be real."]}, "run_times": {"this_property": ["r²SCAN single point with band energies, 51 runs (16 atoms, 392 k-points, spin-polarised): from 14 s (bands at 40 k-points) to 3.2 min (bands at 320 k-points) on 16 vCPUs (AMD EPYC), summing to 71 min.", "BoltzTraP2, band interpolation and Boltzmann transport, 5 runs (16 atoms): from 5 s (26 bands, 40 irreducible k-points) to 20 s (30 bands, 1,320 irreducible k-points) on 4 vCPUs (AMD EPYC), summing to 44 s.", "BoltzTraP2, band interpolation and Boltzmann transport, 2 runs (16 atoms, 30 bands): 92 s (3,480 irreducible k-points) and 9.4 min (9,570 irreducible k-points) on 32 vCPUs (AMD EPYC).", "Together these used 25 vCPU-hours."]}}